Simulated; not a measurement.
{"formula": "MoNi2Ir", "space_group": "Pnma", "property": "electric field gradients and quadrupole couplings", "method": {"name": "r²SCAN", "program": "our DFT code", "known_error": "These runs use's own PAW data, which differ from the ground state's."}, "notes": ["The gradients are for atoms at rest. Vzz is the tensor's principal value of largest size. A coupling is the size of eQVzz/h, for the isotope's tabulated quadrupole moment Q (Stone, IAEA, INDC(NDS)-0833, 2021). A site's number counts its element's sites in the structure's order.", "Spin–orbit coupling is left out, which can move the gradients at and beside Ir. In our tests it moved some heavy elements' by next to nothing, and Bi's in Bi₂Se₃ by over half."], "caution": "Some of these results are doubtful; see the notes after them.", "structure": {"cell": {"a": 9.198, "b": 4.22, "c": 5.193}, "sites": [["Mo", "4c", 0.0787, 0.25, 0.2502], ["Ni", "4c", 0.0834, 0.25, 0.7404], ["Ni", "4c", 0.3369, 0.25, 0.0058], ["Ir", "4c", 0.3315, 0.25, 0.5017]], "relaxed_in": "r²SCAN", "starting_structure": "a calculated one from the Alexandria database"}, "values": {"sites": {"Mo": {"Vzz_1e21_V_per_m2": 3.1, "asymmetry": 0.52, "isotope": "95Mo", "quadrupole_coupling_size_MHz": 1.65, "highest_NQR_line_MHz": 0.472}, "Ni1": {"Vzz_1e21_V_per_m2": 2.48, "asymmetry": 0.67, "isotope": "61Ni", "quadrupole_coupling_size_MHz": 9.7, "highest_NQR_line_MHz": 5.2}, "Ni2": {"Vzz_1e21_V_per_m2": -0.55, "asymmetry": 0.75, "isotope": "61Ni", "quadrupole_coupling_size_MHz": 2.14, "highest_NQR_line_MHz": 1.17}, "Ir": {"Vzz_1e21_V_per_m2": -5.41, "asymmetry": 0.69, "Vzz_axis": "along its bonds to Mo and Ni", "isotope": "191Ir", "quadrupole_coupling_size_MHz": 107, "highest_NQR_line_MHz": 57.4}}}, "ground_state": {"method": "r²SCAN", "program": "our DFT code", "energy_above_hull_meV_per_atom": 0, "magnetic_order": "none"}, "notes_on_the_results": {"notes": ["By Löwdin's projections in our DFT code, Ir's d orbitals hold 7.96 electrons, and dxy + dx²−y² − (dxz + dyz)/2 − dz² is −0.03, with z along the axis of Vzz. These counts move charge from anions to cations, so they compare only between sites with like neighbours, and to about 0.03 electron. A positive imbalance makes Vzz more positive, but uneven p orbitals, which aren't counted, often outweigh it.", "The gradient at Ir is less sure than the known error says.", "The gradient at Ni1 and Ni2 is less sure than the known error says. In our repeats of gradients over 0.3 × 10²¹ V/m² that passed our other checks, our DFT code's and VASP's sizes differed by over a quarter at 17 of 48 sites of Ni, against 4% of the sites of most other elements.", "At Mo, Ni1 and Ni2, a coarser mesh of k-points may change the gradient by up to a quarter, or by 0.04 × 10²¹ V/m² where it is small."]}, "run_times": {"this_property": ["Our DFT code, r²SCAN single point with electric field gradients (16 atoms, 900 k-points): 2.7 min on 4 vCPUs (Intel Xeon).", "Our DFT code, r²SCAN single point with electric field gradients on a coarser k-mesh as a check (16 atoms, 432 k-points): 87 s on 4 vCPUs (Intel Xeon).", "Our DFT code, r²SCAN single point (16 atoms, 432 k-points): 24 s on 16 vCPUs (AMD EPYC).", "Together these used 23 vCPU-minutes."]}}